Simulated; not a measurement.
{"formula": "Ba", "space_group": "Im-3m", "property": "relaxed structure and ground state", "method": {"name": "revPBE", "program": "dft", "in_general": "The crystal is relaxed with density functional theory in a plane-wave PAW code, using revPBE, a GGA functional, with spin. DFT starts from a learned potential's guess (PET-MAD or PET-OMat) where that lies near the starting structure, and from the starting structure too where the guess goes far. A few collinear magnetic orders are tried wherever a moment survives, and the relaxation keeps the starting symmetry unless such an order lowers it. All this is at 0 K, for perfectly ordered crystals, without zero-point energy, spin–orbit coupling, a Hubbard U or long-range dispersion forces."}, "structure": {"cell": {"a": 5.118}, "sites": [["Ba", "2a", 0, 0, 0]], "relaxed_in": "revPBE", "starting_structure": "a measured one from the Crystallography Open Database", "before_relaxation": {"space_group": "Im-3m", "cell": {"a": 5.025}, "sites": [["Ba", "2a", 0, 0, 0]]}}, "values": {"volume_Å3_per_atom": 67.05, "density_g_per_cm3": 3.4, "formation_energy_eV_per_atom": 0.0, "band_gap_eV": 0.0, "magnetic_order": "none"}, "measured": ["Measured at 300 K: a = 5.025 Å (Wyckoff, Crystal Structures, volume 1, 1963; COD 9008529). The relaxed volume is 5.7% larger."], "notes_on_the_results": {"notes": ["Relaxed Ba: space group Im-3m, 1 atom in the primitive cell, 67.05 Å³ per atom, 3.40 g/cm³", "Neighbours: Ba has 14 Ba (8 at 4.43 and 6 at 5.12 Å).", "Formation energy: 0.000 eV per atom, from bcc Ba (space group Im-3m).", "Magnetism: no moments survive from a start with parallel spins.", "Band gap (revPBE): none, so it is a metal. The density of states at the Fermi level, averaged over about 0.1 eV, is 1.26 per eV per atom."]}, "run_times": {"this_calculation": ["revPBE single point (1 atom, 6×6×6 k-mesh, spin-polarised): 1 s on 4 vCPUs (AMD EPYC).", "revPBE relaxation, 2 runs (1 atom): 4 s (15×15×15 k-mesh, 4 steps) and 7 s (12×12×12 k-mesh, 5 steps) on 4 vCPUs.", "revPBE single point with band energies (1 atom, 9×9×9 k-mesh, bands at 132 k-points): 2 s on 4 vCPUs (AMD EPYC).", "Together these used 56 vCPU-seconds."]}}